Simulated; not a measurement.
{"formula": "NH4NaSO4·2H2O", "space_group": "P2_12_12_1", "property": "refractive index and optical absorption", "method": {"name": "r²SCAN+rVV10 by independent particles, moved to HSE06's gap, without excitons, local fields, phonons or spin–orbit coupling", "program": "dft", "known_error": "In our tests on 54 crystals with direct gaps over 1.2 eV, it missed the refractive index measured below the gap by 3% on average, while Abbe numbers were about a quarter too high, and absorption near the edge was often only half the measured."}, "notes": ["Local fields would lower the index and the absorption most for light polarised perpendicular to its chains.", "The onsets share the error of HSE06's gap. In our tests on 19 crystals other than halides to which it gave over 6 eV, HSE06 missed the measured gap, mostly an edge of absorption, by 0.65 eV on average, and was usually too narrow.", "The remaining notes are on the crystal's structure and ground state.", "The gap in r²SCAN+rVV10 is typically 20 to 30% too narrow, by our tests."], "structure": {"cell": {"a": 6.193, "b": 8.011, "c": 12.637}, "sites": [["Na", "4a", 0.0813, 0.2315, 0.4873], ["N", "4a", 0.1362, 0.1451, 0.1568], ["H", "4a", -0.0011, 0.7203, 0.3418], ["H", "4a", 0.1267, 0.6001, 0.824], ["H", "4a", 0.1385, 0.077, 0.0876], ["H", "4a", 0.1407, 0.0665, 0.2215], ["H", "4a", 0.1601, 0.4724, 0.9133], ["H", "4a", 0.2066, 0.7675, 0.1981], ["H", "4a", 0.2324, 0.4066, 0.6527], ["H", "4a", 0.2339, 0.7746, 0.6578], ["S", "4a", 0.1235, 0.1071, 0.884], ["O", "4a", 0.0731, 0.5828, 0.6828], ["O", "4a", 0.1088, 0.2668, 0.9403], ["O", "4a", 0.1406, 0.9677, 0.9607], ["O", "4a", 0.1718, 0.592, 0.8977], ["O", "4a", 0.1833, 0.8939, 0.3133], ["O", "4a", 0.1955, 0.6985, 0.1347]], "relaxed_in": "r²SCAN+rVV10", "starting_structure": "a calculated one from the Materials Project"}, "values": {"refractive_index_at_long_wavelengths": 1.48, "electronic_permittivity": 2.19, "refractive_index_at_589_nm": 1.49, "refractive_index_at_589_nm_by_polarisation": {"along a": 1.47, "along b": 1.5, "along c": 1.49}, "birefringence_at_long_wavelengths": 0.032, "birefringence_at_589_nm": 0.032, "abbe_number": 85, "onset_of_direct_absorption_at_1_per_μm_eV": 8.0, "onset_above_band_gap_eV": 0.97, "onset_of_direct_absorption_at_10_per_μm_eV": 9.05, "direct_absorption_at_589_nm_per_μm": 0, "efficiency_of_an_ideal_solar_cell_0.5_μm_thick_by_direct_absorption_percent": 0.0}, "measured": ["Measured: refractive index 1.44 (lecontite, at 589 nm, least principal value).", "Measured: refractive index 1.453 (lecontite, at 589 nm, greatest principal value).", "Measured: refractive index 1.452 (lecontite, at 589 nm, middle principal value)."], "ground_state": {"method": "r²SCAN+rVV10", "program": "dft", "energy_above_hull_meV_per_atom": 1, "magnetic_order": "none"}, "notes_on_the_results": {"notes": ["Every transition is moved up by 1.33 eV, which makes the least direct gap 7.07 eV, as in HSE06. The band gap in HSE06 is 7.03 eV, and without phonons nothing is absorbed between the two.", "The transition across r²SCAN+rVV10's least direct gap, at Γ, is forbidden or nearly so: its Kane energy 2|p|²/m is under 0.01 eV. The first transition at that point whose mean Kane energy is 1 eV or more lies 1.76 eV higher.", "Direct absorption that is under 1 per μm, but can still matter in a thick piece, begins at the least direct gap of 7.07 eV.", "Some polarisation reaches 1 per μm at 7.97 eV, and at 8.36 eV all of them do, a spread of 0.39 eV. By axis, it is first reached at 7.97 eV along a, 8.02 eV along b and 8.36 eV along c.", "Up to 14 eV, the mean ε₂, smoothed, has a peak of 2.5 at 11.6 eV."]}, "run_times": {"this_property": ["HSE06 single point with band energies (68 atoms, 12 k-points, bands at 7 k-points): 2.3 min on 16 vCPUs (AMD EPYC).", "r²SCAN+rVV10 single point with independent-particle optics, 2 runs (68 atoms, 36 k-points): 40 s (1 k-point for the optics, 115 empty bands) and 8.5 min (166 empty bands) on 16 vCPUs (AMD EPYC).", "Together these used 3.1 vCPU-hours."]}}